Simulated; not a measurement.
{"formula": "C14H13N3OS", "space_group": "P-1", "property": "orbital make-up of the electronic states", "method": {"name": "r²SCAN+rVV10, with Löwdin's projections of the states", "program": "our DFT code", "known_error": "In our tests on 61 crystals, our DFT code and VASP agreed within 0.05 eV on a centre and 1 point on a share nine times in ten, but another choice of orbitals often changes a share by 10 to 60% of itself, and typically moves a centre by 0.1 eV, or by 0.3 for an early metal's d and 0.7 for a metal's p."}, "notes": ["Our DFT code projects the states on free atoms' orbitals, made orthogonal by Löwdin's method, and our own script averages over energy, so counts and shares are approximate.", "A shell's centre is the mean energy of the middle 80% of its filled states, over all its element's atoms, and its marks are the means around their 10% and 90% points. Its count includes its share of the bonds, so a formally empty shell has one too.", "Energies are from the valence-band top, and states are counted down to −12 eV. A shell may have gaps between its marks, so its centre is a mean and needn't be a level. Weight in a distant band can pull a mark far out, and the centre too.", "The shares of the highest filled and the lowest empty state are means over any states that are degenerate with them. Those within 0.3 eV can differ, since a flatter band nearby can outweigh that state.", "The rest of the states lies in shells that aren't named, such as most elements' outer s, or in no orbital, as between the atoms.", "The remaining notes are on the crystal's structure and ground state.", "In a crystal of molecules, the gap in r²SCAN+rVV10 was typically 35 to 45% narrower than by G₀W₀ in our tests."], "caution": "Some of these results are doubtful; see the notes after them.", "values": {"filled_shells": {"C 2p": {"electrons_per_atom": 2.7, "centre_eV": -5.17, "lower_mark_eV": -9.8, "upper_mark_eV": -1.4}, "H 1s": {"electrons_per_atom": 0.7, "centre_eV": -6.19, "lower_mark_eV": -10.2, "upper_mark_eV": -3.1}, "O 2p": {"electrons_per_atom": 4.6, "centre_eV": -3.69, "lower_mark_eV": -7.2, "upper_mark_eV": -1.3}, "N 2p": {"electrons_per_atom": 3.6, "centre_eV": -5.28, "lower_mark_eV": -10.3, "upper_mark_eV": -1.1}, "S 3p": {"electrons_per_atom": 4.4, "centre_eV": -1.2, "lower_mark_eV": -4.7, "upper_mark_eV": 0.0}}, "shares_within_0.3_eV_of_the_valence_band_top_percent": {"S 3p": 75, "N 2p": 10, "C 2p": 10, "H 1s": 2, "O 2p": 1, "the rest": 2}, "shares_within_0.3_eV_of_the_conduction_band_bottom_percent": {"C 2p": 68, "O 2p": 14, "N 2p": 7, "S 3p": 6, "H 1s": 1, "the rest": 4}, "shares_of_the_highest_filled_state_percent": {"S 3p": 83, "C 2p": 8, "N 2p": 5, "H 1s": 1, "the rest": 2}, "shares_of_the_lowest_empty_state_percent": {"C 2p": 68, "O 2p": 13, "N 2p": 7, "S 3p": 6, "H 1s": 2, "the rest": 4}}, "structure": {"cell": {"a": 8.356, "b": 8.587, "c": 8.692, "alpha": 94.42, "beta": 92.86, "gamma": 93.15}, "sites": [["C", "2i", 0.0259, 0.2019, 0.1524], ["C", "2i", 0.0283, 0.4999, 0.3022], ["C", "2i", 0.0748, 0.5397, 0.8267], ["C", "2i", 0.0771, 0.6895, 0.9025], ["C", "2i", 0.1278, 0.2415, 0.2819], ["C", "2i", 0.13, 0.3908, 0.3569], ["C", "2i", 0.1627, 0.0509, 0.6312], ["C", "2i", 0.1752, 0.7367, 0.0471], ["C", "2i", 0.2246, 0.0981, 0.7792], ["C", "2i", 0.3606, 0.0296, 0.834], ["C", "2i", 0.3608, 0.8799, 0.5904], ["C", "2i", 0.3943, 0.6519, 0.2174], ["C", "2i", 0.4294, 0.9175, 0.7393], ["C", "2i", 0.4364, 0.7624, 0.4834], ["H", "2i", 0.0249, 0.0857, 0.0947], ["H", "2i", 0.0308, 0.6168, 0.3593], ["H", "2i", 0.0542, 0.099, 0.5856], ["H", "2i", 0.1502, 0.4523, 0.8697], ["H", "2i", 0.1653, 0.1836, 0.8504], ["H", "2i", 0.2034, 0.1539, 0.3249], ["H", "2i", 0.2108, 0.4222, 0.4576], ["H", "2i", 0.2657, 0.8237, 0.3127], ["H", "2i", 0.3454, 0.5757, -0.0073], ["H", "2i", 0.4116, 0.0648, 0.9493], ["H", "2i", 0.4335, 0.6479, 0.5315], ["H", "2i", 0.4361, 0.2039, 0.5254], ["H", "2i", 0.465, 0.14, 0.2223], ["O", "2i", 0.1389, 0.846, 0.1362], ["N", "2i", 0.2298, 0.9451, 0.5373], ["N", "2i", 0.3054, 0.65, 0.0784], ["N", "2i", 0.3556, 0.7504, 0.3323], ["S", "2i", 0.4574, 0.4715, 0.7659]], "relaxed_in": "r²SCAN+rVV10", "starting_structure": "a measured one from the Crystallography Open Database"}, "ground_state": {"method": "r²SCAN+rVV10", "program": "our DFT code", "energy_above_hull_meV_per_atom": 191, "magnetic_order": "none"}, "notes_on_the_results": {"notes": ["What a shell has below the lowest energy that is counted, as in the 2s bands of N, O and F, is left out, so its count can be short. That limit may run through a band here, so the marks and centres of H 1s and N 2p may depend on it.", "The remaining notes are on the crystal's structure and ground state.", "Its volume ends 7% smaller than in the measured structure from which it began. The calculation leaves out thermal and zero-point expansion."]}, "run_times": {"this_property": ["Our DFT code, r²SCAN+rVV10 single point with density of states (64 atoms, 3×3×3 k-mesh, 7×7×7 k-mesh for the density of states): 1.9 min on 16 vCPUs (AMD EPYC)."]}}